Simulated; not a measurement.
{"formula": "Y6O5F8", "space_group": "P2_1/c", "property": "electric field gradients and quadrupole couplings", "method": {"name": "r²SCAN", "program": "dft", "known_error": "In our tests on 74 crystals, 83 quadrupole couplings of various elements lay typically 10% from the measured ones, and within 25% four times in five, though small ones can be far off."}, "notes": ["The gradients are for atoms at rest. Vzz is the tensor's principal value of largest size. A coupling is the size of eQVzz/h, for the isotope's tabulated quadrupole moment Q (Stone, IAEA, INDC(NDS)-0833, 2021). A site's number counts its element's sites in the structure's order.", "The remaining notes are on the crystal's structure and ground state.", "The gap in r²SCAN is typically 20 to 30% too narrow, by our tests."], "caution": "Some of these results are doubtful; see the notes after them.", "structure": {"cell": {"a": 5.43, "b": 5.533, "c": 33.085, "beta": 90.2}, "sites": [["Y", "4e", 0.2021, 0.2266, 0.4173], ["Y", "4e", 0.2076, 0.2316, 0.0824], ["Y", "4e", 0.211, 0.7156, 0.6651], ["Y", "4e", 0.2107, 0.7485, 0.5], ["Y", "4e", 0.2116, 0.7417, 0.8357], ["Y", "4e", 0.2241, 0.2088, 0.2506], ["O", "4e", 0.0134, 0.0217, 0.542], ["O", "4e", 0.0116, 0.0223, 0.9581], ["O", "4e", 0.0311, 0.508, 0.1276], ["O", "4e", 0.0233, 0.5079, 0.3747], ["O", "4e", 0.0387, 0.0119, 0.7896], ["F", "4e", 0.047, 0.0121, 0.7085], ["F", "4e", 0.3865, 0.6657, 0.7502], ["F", "4e", 0.4072, 0.1259, 0.3142], ["F", "4e", 0.407, 0.1432, 0.1851], ["F", "4e", 0.4449, 0.6084, 0.8883], ["F", "4e", 0.4597, 0.6004, 0.614], ["F", "4e", 0.48, 0.0751, 0.0375], ["F", "4e", 0.4799, 0.0769, 0.4625]], "relaxed_in": "r²SCAN", "starting_structure": "a calculated one from the Materials Project"}, "values": {"sites": {"Y1": {"Vzz_1e21_V_per_m2": -4.33, "asymmetry": 0.92}, "Y2": {"Vzz_1e21_V_per_m2": -3.39, "asymmetry": 0.73}, "Y3": {"Vzz_1e21_V_per_m2": -3.21, "asymmetry": 0.76}, "Y4": {"Vzz_1e21_V_per_m2": -3.4, "asymmetry": 0.62}, "Y5": {"Vzz_1e21_V_per_m2": 9.08, "asymmetry": 0.02}, "Y6": {"Vzz_1e21_V_per_m2": 7.47, "asymmetry": 0.71}, "O1": {"Vzz_1e21_V_per_m2": 1.03, "asymmetry": 0.91, "Vzz_axis": "at 77° to its shortest bond (to Y)", "isotope": "17O", "quadrupole_coupling_size_MHz": 0.64, "highest_NQR_line_MHz": 0.172}, "O2": {"Vzz_1e21_V_per_m2": 1.03, "asymmetry": 0.83, "Vzz_axis": "at 80° to its shortest bond (to Y)", "isotope": "17O", "quadrupole_coupling_size_MHz": 0.638, "highest_NQR_line_MHz": 0.173}, "O3": {"Vzz_1e21_V_per_m2": 0.87, "asymmetry": 0.88, "Vzz_axis": "at 85° to its shortest bond (to Y)", "isotope": "17O", "quadrupole_coupling_size_MHz": 0.542, "highest_NQR_line_MHz": 0.146}, "O4": {"Vzz_1e21_V_per_m2": 0.92, "asymmetry": 0.66, "Vzz_axis": "at 89° to its shortest bond (to Y)", "isotope": "17O", "quadrupole_coupling_size_MHz": 0.57, "highest_NQR_line_MHz": 0.16}, "O5": {"Vzz_1e21_V_per_m2": -0.41, "asymmetry": 0.56, "Vzz_axis": "at 42° to its shortest bond (to Y)", "isotope": "17O", "quadrupole_coupling_size_MHz": 0.256, "highest_NQR_line_MHz": 0.073}, "F1": {"Vzz_1e21_V_per_m2": -1.29, "asymmetry": 0.12}, "F2": {"Vzz_1e21_V_per_m2": 2.92, "asymmetry": 0.56}, "F3": {"Vzz_1e21_V_per_m2": -3.39, "asymmetry": 0.65}, "F4": {"Vzz_1e21_V_per_m2": -2.56, "asymmetry": 0.62}, "F5": {"Vzz_1e21_V_per_m2": -2.48, "asymmetry": 0.34}, "F6": {"Vzz_1e21_V_per_m2": -2.18, "asymmetry": 0.78}, "F7": {"Vzz_1e21_V_per_m2": -1.5, "asymmetry": 0.88}, "F8": {"Vzz_1e21_V_per_m2": -1.51, "asymmetry": 0.82}}}, "ground_state": {"method": "r²SCAN", "program": "dft", "energy_above_hull_meV_per_atom": 13, "magnetic_order": "none"}, "notes_on_the_results": {"notes": ["By Löwdin's projections, O1's p orbital along the axis of Vzz holds 1.67 electrons, and the two across it 1.68 each on average; O2's p orbital along the axis of Vzz holds 1.67 electrons, and the two across it 1.68 each on average; O4's p orbital along the axis of Vzz holds 1.67 electrons, and the two across it 1.67 each on average. These counts move charge from anions to cations, so they compare only between sites with like neighbours, and to about 0.03 electron. In our tests an imbalance of under 0.2 electron followed the gradient poorly.", "Where the asymmetry is near 1, Vzz's sign and axis say little."]}, "run_times": {"this_property": ["r²SCAN single point with electric field gradients (76 atoms, 48 k-points): 30 s on 16 vCPUs (AMD EPYC).", "r²SCAN single point (76 atoms, 48 k-points): 51 s on 16 vCPUs (AMD EPYC).", "Together these used 22 vCPU-minutes."]}}